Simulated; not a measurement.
{"step": "H2O* + I* → HI* + OH*", "face": "Mo(110)", "about": "Part of a network of reactions for the thermal atomic layer deposition of Mo on itself. The slab was cut from the crystal at rev-vdW-DF2's lattice (a = 3.149 Å), and is 6.7 Å thick, with its lowest 50% of atoms held. In rev-vdW-DF2's tests of this slab with Cl, CO and an adatom, a finer k-mesh than the energies' moved an energy of adsorption by up to 0.03 eV (1.5%), a wider cell (where the site was the same) by 0.02 eV (0.8%), and more held layers by 0.02 eV (0.9%), where the percentages are of those energies' mean size. ", "method": "Plane-wave PAW DFT in our DFT code. rev-vdW-DF2 made the structures and vibrations, from starts that learned potentials proposed, and r²SCAN+rVV10, optB88-vdW and RPBE are single points on those structures. optB88-vdW is close kin to rev-vdW-DF2, so their agreement shows little, and RPBE has no dispersion, so it binds large fragments too weakly. A star marks what is adsorbed. Each fragment is alone in its cell on a clean face, where a film that grows is crowded and rough. Energies are electronic, with no zero-point energy unless they say so. The slab is Mo64, with its lowest 32 atoms held, in a cell of 1.12 nm² by 22.5 Å, with a dipole correction. Its k-mesh is 2×2 shifted for structures and 3×3 for energies, which are extrapolated from a Gaussian smearing of 0.2 eV. Each energy had a search for lower electronic states. rev-vdW-DF2's also tested for a magnet, and the other methods have spin only where it found one. Wavenumbers are with the slab held still, so by the reduced mass the stretch of a bond to one of its atoms is too low, by up to about half where that atom is much the lighter. Reactants and products are each at their lowest found, and apart, from runs that aren't among those timed here. Atoms count as bonded within 1.22 times the sum of their covalent radii plus 0.1 Å, and hollows of different stacking aren't told apart.", "search": "The learned potential PET-MAD began 18 scans and 40 guesses with the bonds half made, and refined the lowest, which it also tried at 24 other places. Another learned potential climbed from 32 copies of the lowest tops. DFT tried 2 of the lowest paths, and a lower one may exist. Moves between sites and conformers are taken to be faster than the step. One calculator jumped between all these structures, which is the likely cause of any warning on its trajectory's energy.", "known_errors": ["Against 15 barriers of small molecules on Ru, Rh, Ir and NiAl, derived from measurements (three are those of functionals that match molecular beams, one of them RPBE), the mean absolute error was 0.41 eV (46% of the mean size) in rev-vdW-DF2, 0.50 (55%) in r²SCAN+rVV10, 0.35 (39%) in optB88-vdW and 0.16 (18%) in RPBE. On average rev-vdW-DF2 put the 7 from the gas 0.56 eV (77%) too low, the 5 splittings on the surface 0.29 eV (31%) too low and the 3 recombinations 0.28 eV (22%) too high. In rev-vdW-DF2, 29 differences between them of over 0.2 eV (0.87 on average) were 58% off, and 86% had the right sign. So rev-vdW-DF2 missed our pass mark (0.2 eV and 25%, with differences under 50% off and 85% right in sign). RPBE met it. Trends between faces are barely tested. No measured case had a halogen, a precursor or a large ligand, or was on Mo or a silicide.", "A random 162 steps were searched again on PET-MAD alone, about three times as hard and from another seed. In rev-vdW-DF2 its top was over 0.1 eV lower (about 14% of a typical barrier) in 24, and that much higher in 11. Only 10 of the lower ones were converged saddles that lead to the products, and those were at most 0.5 eV lower.", "As a test of the program alone, VASP made r²SCAN+rVV10 single points on the same structures for 1099 steps of smaller fragments without spin. Its barriers differed from our DFT code's by a mean 0.004 eV (0.6% of their mean size), and by at most 0.03."], "outcome": "The top is a saddle that was converged on DFT's forces, with a negative curvature along its mode. DFT relaxations from its two sides gave the structures before and after it. Those could stop at 0.05 eV/Å, so either may be a shelf and no true minimum.", "top_above_the_reactants_eV": {"rev-vdW-DF2": 1.25, "r²SCAN+rVV10": 1.38, "optB88-vdW": 1.22, "RPBE": 1.42, "range": "0.20 eV, 15% of their mean size (0.16 eV without RPBE)"}, "reaction_energy_eV": {"rev-vdW-DF2": 1.01, "r²SCAN+rVV10": 1.08, "optB88-vdW": 0.98, "RPBE": 1.2, "range": "0.22 eV, 21% of their mean size (0.10 eV without RPBE)", "signs": "agree"}, "rates": {"about": "By transition-state theory, at kT/h over the highest in free energy of the top and the two sides, with no tunnelling, diffusion or count of equivalent paths. Where two fragments meet, a constant is per site, and is to be multiplied by both coverages. The adsorbate's atoms vibrate harmonically on a rigid slab, with imaginary modes and those under 50 cm⁻¹ raised to that, which understates the entropy of what is loosely bound.", "°C": [200, 300, 400], "forward": {"rev-vdW-DF2_zero_point_change_to_the_top_eV": -0.14, "rev-vdW-DF2_prefactor_over_the_top_at_300_°C_per_s": "5.8e+11", "log10_rate_constant_per_s": {"rev-vdW-DF2": [0.0, 2.1, 3.5], "r²SCAN+rVV10": [-1.4, 0.9, 2.5], "optB88-vdW": [0.3, 2.3, 3.7], "RPBE": [-1.9, 0.5, 2.2], "range": [2.2, 1.8, 1.5], "range_without_RPBE": [1.7, 1.4, 1.2]}}, "backward": {"rev-vdW-DF2_zero_point_change_to_the_top_eV": -0.01, "rev-vdW-DF2_prefactor_over_the_top_at_300_°C_per_s": "5.3e+12", "log10_rate_constant_per_s": {"rev-vdW-DF2": [10.3, 10.7, 11.0], "r²SCAN+rVV10": [9.7, 10.2, 10.6], "optB88-vdW": [10.3, 10.7, 11.0], "RPBE": [10.4, 10.8, 11.1], "range": [0.7, 0.6, 0.5], "range_without_RPBE": [0.6, 0.5, 0.4]}}}, "in_rev-vdW-DF2": {"apart": {"H2O*": "O to 1 Mo", "I*": "I to 3 Mo", "HI*": "I to 2 Mo", "OH*": "O to 3 Mo"}, "along_the_path": {"before": {"eV_against_the_top_on_the_structures_mesh": -1.16, "parting_O1–H2_Å": 0.98, "forming_H2–I4_Å": 3.24, "bonded": "O to 2 Mo; I to 3 Mo"}, "top": {"eV_against_the_top_on_the_structures_mesh": 0.0, "parting_O1–H2_Å": 1.95, "forming_H2–I4_Å": 1.72, "bonded": "O to 2 Mo; I to 2 Mo"}, "after": {"eV_against_the_top_on_the_structures_mesh": -0.04, "parting_O1–H2_Å": 2.68, "forming_H2–I4_Å": 1.72, "bonded": "O to 2 Mo; I to 2 Mo"}}, "at_the_top": {"bonds_to_the_slab_Å": {"O1–Mo(s)": [2.18, 2.19], "I4–Mo(s)": [2.82, 2.89]}, "own_bonds_Å": {"O1–H3": 0.98, "H2–I4": 1.72}, "bader_charge_e": -0.63, "bader_charges_e": {"O1": -1.16, "H2": 0.02, "H3": 0.54, "I4": -0.02}, "work_function_eV": {"clean": 4.84, "with_it": 4.28}, "d_band_centre_of_the_bonded_atoms_when_clean_eV": -0.21, "largest_move_of_a_slab_atom_Å": 0.12, "wavenumbers_cm-1": "293i 57 61 105 227 267 400 511 608 722 1602 3555", "structure_Å": "O1 0.00 0.00 1.75; H2 -0.80 -1.38 2.86; H3 0.81 0.27 2.22; I4 -2.08 -2.48 2.51; Mo(s) 0.48 -1.27 0.04; Mo(s) -0.61 1.29 0.10; Mo(s) -2.48 -1.29 -0.01; Mo(s) -1.38 -3.87 0.08"}}, "run_times": ["a search for a fragment's poses with the learned potential PET-MAD (67 atoms): 46 s on 16 vCPUs (AMD EPYC).", "a search for a step's saddles with the learned potential PET-MAD (68 atoms): 838 s on 16 vCPUs (AMD EPYC).", "rev-vdW-DF2 search for a saddle and its ends in our DFT code, with the learned potential PET-MAD choosing the steps, 2 runs (68 atoms): 279 to 649 s each on 16 vCPUs (AMD EPYC).", "rev-vdW-DF2 relaxation of a slab in our DFT code (64 atoms): 29 s on 16 vCPUs (AMD EPYC).", "rev-vdW-DF2 single point on a slab in our DFT code, with a search for lower electronic states, 3 runs (64 to 68 atoms): 19 to 362 s each on 16 vCPUs (AMD EPYC).", "r²SCAN+rVV10 single point on a slab in our DFT code, with a search for lower electronic states, 2 runs (64 to 68 atoms): 123 to 170 s each on 16 vCPUs (AMD EPYC).", "optB88-vdW single point on a slab in our DFT code, with a search for lower electronic states, 2 runs (64 to 68 atoms): 37 to 62 s each on 16 vCPUs (AMD EPYC).", "RPBE single point on a slab in our DFT code, with a search for lower electronic states, 2 runs (64 to 68 atoms): 32 to 48 s each on 16 vCPUs (AMD EPYC).", "searches for saddles and their ends with a learned potential, and not DFT (68 atoms): 18 s on one shared H100.", "rev-vdW-DF2 force constants of an adsorbate by finite differences in our DFT code (68 atoms): 408 s on 16 vCPUs (AMD EPYC)."]}